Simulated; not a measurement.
{"property": "binding energies and charge levels of a defect pair", "host": "wurtzite GaN", "formula": "GaN", "space_group": "P6_3mc", "defect": "Li on a site of Ga next to Sc on a site of Ga", "symbol": "Li_Ga–Sc_Ga", "method": "The defects' values and the gaps are calculated by DFT, and not measured. The main ones are the hybrid HSE06's, with r²SCAN's beside them where those were obtained. The program is the DFT code, a plane-wave PAW code, at 420 eV, with one mean-value k-point in each supercell. In every functional the cell is held at r²SCAN's lattice, and the host's sites and the distances between them are r²SCAN's. At each charge r²SCAN relaxed many starts in the small cell (sites, bonds made or broken, spins and random moves), and the best of those in the main cell. HSE06 then relaxed the best few at the charges that might be stable, with further starts where a carrier might settle on one atom. Charged cells have Kumagai and Oba's correction (Phys. Rev. B 89, 195205), by our own code, with the static permittivity. Band edges are the perfect crystal's in the same functional, a hybrid's from a coarse mesh plus r²SCAN's change to a fine one, and they aren't shifted to the measured gap. As a check of the size, r²SCAN's lowest structures were relaxed again in the large cell. There is no spin–orbit coupling, dispersion term or vibrational energy. Each run's spin is collinear and fixed. Open shells with no net spin were tried only on dangling bonds in a covalent crystal, or where some moments had turned over by themselves. Holes on separate anions were mostly tried only with parallel spins, so their net spin is undecided.", "known_error": "Against 60 measured levels of pairs, most of them in Si and none a deep one in an oxide, this method's HSE06 missed by 0.09 eV on average and by at most 0.42, so close levels or spins may be in the wrong order, and 14 of the 60 came out metastable or at or beyond a band's edge. Against 18 measured binding energies HSE06 missed by 0.21 eV on average and by at most 0.74, nearly always binding too strongly. Other functionals' values weren't checked against measurements. Levels in wide-gap oxides and nitrides are probably less sure, since they move with the share of exact exchange. The large cell moved about 95% of r²SCAN's levels and bindings by 0.09 eV or less, though it tends to move a layered host's further. Searching 61 defects again, with three times the random moves, found a lower state in HSE06 for 5 of them, by 0.2 to 0.5 eV, and at 7 of 183 stable charges.", "definitions": "The two parts are nearest neighbours of their kinds of site, and an interstitial lies beside its partner or on an atom beside it. A binding energy is the separate parts' energy less the pair's, so it's positive where they attract. At a fixed charge the parts share it in the cheapest way that their counted states allow, which may leave a hole (h⁺) or an electron (e⁻) to the crystal. At a given Fermi level each has its own stable charge, and electrons come and go at that level. A neutral defect is the lowest of its neutral state and its charged ones with their carriers given to the crystal, at the band's edge or self-trapped. Each charge has the lowest sites, shape and spin that were found for it, so a level may join states on unlike sites. Levels are thermodynamic. Stable charges, structures and unlabelled values are HSE06's. A level at or just beyond an edge is of a localised state, and may lie inside the real gap, above all where HSE06's is too narrow. Another functional's values are for the same charges, from its own valence band, and may lie outside its own gap. They're left out where no such state was obtained in it, or its lowest isn't counted. A state isn't counted if a carrier has over 30% of its weight spread on the far half of the atoms, so shallow, hydrogen-like levels are missing, and such a donor or acceptor shows as charged across the gap. Nor is one in which the host breaks down at an extreme charge, by joining its anions with more holes than the parts bring or by further atoms leaving their sites, though most that have a milder charge's shape do count, as do most pairs with v_O at +2. Such states weren't searched in full. A state's energy is its cell's less the perfect cell's, with its electrons exchanged at the valence band's top and no reservoir for its atoms. Its nearest atoms are in Å from its middle. An atom's moment is the spin in its share of the cell, which can be a neighbour's dangling bond's. A small v is a vacancy.", "notes_with_values_in_HSE06_unless_they_name_another_method": ["Some of these results are doubtful; see the notes after them."], "band_gap_eV": {"HSE06": 3.2, "r2SCAN": 2.35}, "binding_energies": {"at_fixed_charge": [{"reaction": "Li_Ga(+1) + Sc_Ga(0) → Li_Ga–Sc_Ga(+1)", "binding_eV": {"HSE06": 0.07}}, {"reaction": "Li_Ga(0) + Sc_Ga(0) → Li_Ga–Sc_Ga(0)", "binding_eV": {"HSE06": 0.07, "r2SCAN": 0.05, "r2SCAN_in_the_large_cell": 0.09}}, {"reaction": "Li_Ga(-1) + Sc_Ga(0) → Li_Ga–Sc_Ga(-1)", "binding_eV": {"HSE06": 0.06, "r2SCAN": 0.07, "r2SCAN_in_the_large_cell": 0.08}}, {"reaction": "Li_Ga(-2) + Sc_Ga(0) → Li_Ga–Sc_Ga(-2)", "binding_eV": {"HSE06": 0.1, "r2SCAN": 0.1, "r2SCAN_in_the_large_cell": 0.11}}], "by_fermi_level_in_HSE06": [{"fermi_level": "the valence band's top", "reaction": "Li_Ga(+1) + Sc_Ga(0) → Li_Ga–Sc_Ga(+1)", "binding_eV": {"HSE06": 0.07}}, {"fermi_level": "mid-gap", "reaction": "Li_Ga(-2) + Sc_Ga(0) → Li_Ga–Sc_Ga(-2)", "binding_eV": {"HSE06": 0.1}}, {"fermi_level": "the conduction band's bottom", "reaction": "Li_Ga(-2) + Sc_Ga(0) → Li_Ga–Sc_Ga(-2)", "binding_eV": {"HSE06": 0.1}}], "between_neutral_defects_in_HSE06": {"binding_eV": {"HSE06": 0.07}, "with_their_carriers_in_the_crystal": []}, "further_apart_in_r2SCAN": {"charge": -2, "about": "Some pairings beyond nearest neighbours, on the nearest pair's kinds of site, each relaxed once at its spin, with no search. A negative energy means that it's bound more strongly.", "pairings": [{"sites_apart_Å": 4.5, "energy_above_the_nearest_pair_eV": {"r2SCAN": 0.05}}, {"sites_apart_Å": 4.5, "energy_above_the_nearest_pair_eV": {"r2SCAN": 0.07}}]}}, "stable_charges_in_HSE06": [1, 0, -1, -2], "charge_transition_levels": [{"transition": "(+1/0)", "above_valence_band_eV": {"HSE06": 0.04}, "below_conduction_band_in_HSE06_eV": 3.15}, {"transition": "(0/-1)", "above_valence_band_eV": {"HSE06": 0.61, "r2SCAN": 0.24, "r2SCAN_in_the_large_cell": 0.25}, "below_conduction_band_in_HSE06_eV": 2.59}, {"transition": "(-1/-2)", "above_valence_band_eV": {"HSE06": 1.13, "r2SCAN": 0.69, "r2SCAN_in_the_large_cell": 0.68}, "below_conduction_band_in_HSE06_eV": 2.07}], "parts_alone": {"Li_Ga": {"stable_charges_in_HSE06": [1, 0, -1, -2], "charge_transition_levels": [{"transition": "(+1/0)", "above_valence_band_eV": {"HSE06": 0.05, "r2SCAN": -0.15, "r2SCAN_in_the_large_cell": -0.08}, "below_conduction_band_in_HSE06_eV": 3.15}, {"transition": "(0/-1)", "above_valence_band_eV": {"HSE06": 0.59, "r2SCAN": 0.26, "r2SCAN_in_the_large_cell": 0.24}, "below_conduction_band_in_HSE06_eV": 2.61}, {"transition": "(-1/-2)", "above_valence_band_eV": {"HSE06": 1.17, "r2SCAN": 0.72, "r2SCAN_in_the_large_cell": 0.72}, "below_conduction_band_in_HSE06_eV": 2.03}]}, "Sc_Ga": {"stable_charges_in_HSE06": [0], "charge_transition_levels": []}}, "states": [{"method": "HSE06", "charge": 2, "stable_for_fermi_levels_eV": null, "net_spin_μB": 0, "structure": "One Li lies on a 4-fold site of Ga, with 4 N at 1.94 to 2.15 Å. One Sc lies on a 4-fold site of Ga, with 4 N at 2.03 to 2.07 Å. Those two atoms are 3.08 Å apart.", "energy_eV": {"HSE06": 5229.877}, "of_which_Kumagai_Oba_correction_eV": 0.207}, {"method": "HSE06", "charge": 1, "stable_for_fermi_levels_eV": [0.0, 0.04], "net_spin_μB": 3, "structure": "One Li lies on a 4-fold site of Ga, with 4 N at 1.96 to 2.17 Å. One Sc lies on a 4-fold site of Ga, with 4 N at 2.03 to 2.08 Å. Those two atoms are 3.19 Å apart. Its largest moments, in μB, are 0.74 on N, 0.74 on N, 0.73 on N, 0.17 on N and 0.13 on Li.", "energy_eV": {"HSE06": 5228.62}, "of_which_Kumagai_Oba_correction_eV": 0.086, "nearest_atoms": ["Li -0.80 0.46 -1.30", "Sc 0.80 -0.46 1.30", "N -0.87 0.50 0.66", "N 2.52 0.51 0.71", "N 0.82 -2.43 0.71", "N 0.82 -0.47 3.38", "N -2.54 -0.57 -1.92", "N -0.77 2.49 -1.91", "N 1.02 -0.58 -1.89"], "next_state_found": {"method": "HSE06", "higher_by_eV": {"HSE06": 0.04}, "net_spin_μB": 1, "structure": "One Li lies on a 4-fold site of Ga, with 4 N at 1.91 to 2.17 Å. One Sc lies on a 4-fold site of Ga, with 4 N at 2.03 to 2.07 Å. Those two atoms are 3.15 Å apart. Its largest moments, in μB, are 0.75 on N, -0.74 on N and 0.72 on N. With opposed moments it may be a broken-symmetry stand-in, in which case the true spin state and the gaps to other spins may differ."}}, {"method": "HSE06", "charge": 0, "stable_for_fermi_levels_eV": [0.04, 0.61], "net_spin_μB": 2, "structure": "One Sc lies on a 4-fold site of Ga, with 4 N at 2.02 to 2.10 Å. One Li lies on a 4-fold site of Ga, with 4 N at 1.93 to 2.22 Å. Those two atoms are 3.00 Å apart. Its largest moments, in μB, are 0.76 on N, 0.75 on N and 0.10 on N.", "energy_eV": {"HSE06": 5228.663}, "of_which_Kumagai_Oba_correction_eV": 0, "nearest_atoms": ["Sc 0.74 -0.42 1.24", "Li -0.74 0.42 -1.24", "N 0.85 -0.49 -1.87", "N -0.95 0.55 0.68", "N 0.78 -2.41 0.67", "N 2.47 0.53 0.67", "N 0.77 -0.44 3.34", "N -2.60 -0.55 -1.95", "N -0.82 2.53 -1.94"], "next_state_found": {"method": "HSE06", "higher_by_eV": {"HSE06": 0.05}, "net_spin_μB": 0, "structure": "One Li lies on a 4-fold site of Ga, with 4 N at 1.91 to 2.29 Å. One Sc lies on a 4-fold site of Ga, with 4 N at 2.02 to 2.07 Å. Those two atoms are 3.07 Å apart. Its largest moments, in μB, are -0.77 on N and 0.75 on N. With opposed moments it may be a broken-symmetry stand-in, in which case the true spin state and the gaps to other spins may differ."}}, {"method": "HSE06", "charge": -1, "stable_for_fermi_levels_eV": [0.61, 1.13], "net_spin_μB": 1, "structure": "One Sc lies on a 4-fold site of Ga, with 4 N at 1.99 to 2.11 Å. One Li lies on a 4-fold site of Ga, with 4 N at 1.95 to 2.36 Å. Those two atoms are 3.02 Å apart. Its largest moments, in μB, are 0.78 on N.", "energy_eV": {"HSE06": 5229.268}, "of_which_Kumagai_Oba_correction_eV": 0.235, "nearest_atoms": ["Sc 0.72 -0.51 1.23", "Li -0.72 0.51 -1.23", "N -0.85 2.32 -1.93", "N -0.96 0.44 0.73", "N 0.82 -0.57 -1.87", "N 0.75 -2.49 0.66", "N 2.45 0.46 0.65", "N 0.75 -0.52 3.34", "N -2.64 -0.63 -1.97"], "next_state_found": {"method": "HSE06", "higher_by_eV": {"HSE06": 0.02}, "net_spin_μB": 1, "structure": "One Li lies on a 4-fold site of Ga, with 4 N at 1.95 to 2.46 Å. One Sc lies on a 4-fold site of Ga, with 4 N at 1.98 to 2.09 Å. Those two atoms are 3.19 Å apart. Its largest moments, in μB, are 0.79 on N."}}, {"method": "HSE06", "charge": -2, "stable_for_fermi_levels_eV": [1.13, 3.2], "net_spin_μB": 0, "structure": "One Sc lies on a 4-fold site of Ga, with 4 N at 1.97 to 2.12 Å. One Li lies on a 4-fold site of Ga, with 4 N at 2.02 to 2.06 Å. Those two atoms are 3.10 Å apart.", "energy_eV": {"HSE06": 5230.399}, "of_which_Kumagai_Oba_correction_eV": 0.792, "nearest_atoms": ["Sc 0.80 -0.46 1.25", "Li -0.80 0.46 -1.25", "N -0.86 0.50 0.80", "N -2.44 -0.52 -1.89", "N -0.77 2.38 -1.89", "N 0.91 -0.52 -1.84", "N 0.82 -2.46 0.69", "N 2.54 0.52 0.69", "N 0.83 -0.48 3.37"]}], "search": {"charges_tried": [-4, -3, -2, -1, 0, 1, 2, 3, 4], "r2SCAN_relaxations_in_the_small_cell": 477, "r2SCAN_relaxations_in_the_main_cell": 38, "HSE06_relaxations": 23}, "host_crystal": {"lattice": "relaxed in r²SCAN", "primitive_cell_Å": ["3.1830 0.0000 0.0000", "-1.5915 2.7566 0.0000", "0.0000 0.0000 5.1833"], "atoms_Å": ["Ga 0.0000 1.8377 0.0001", "Ga 1.5915 0.9189 2.5917", "N 0.0000 1.8377 1.9530", "N 1.5915 0.9189 4.5447"], "static_permittivity_in_r2SCAN_xx_yy_zz": [9.6, 9.6, 10.6], "supercells": {"small": {"atoms": 72, "nearest_image_Å": 9.9}, "main": {"atoms": 156, "nearest_image_Å": 12.6, "matrix": [[3, -1, 1], [-2, -3, 2], [1, -2, -2]], "k_point": [0.23, 0.27, 0.25]}, "large": {"atoms": 312, "nearest_image_Å": 16.4}}}, "notes_on_the_results": {"notes_with_values_in_HSE06_unless_they_name_another_method": ["Li_Ga–Sc_Ga(+1) has another spin within 0.1 eV, so its spin is undecided.", "Li_Ga–Sc_Ga(0) has another spin within 0.1 eV, so its spin is undecided.", "Li_Ga–Sc_Ga(+3) has a state in which atoms of the host have joined or left their sites to take the further holes, which isn't counted. It would lie under the less positive charges for a Fermi level below 0.21 eV.", "Li_Ga–Sc_Ga(+4) has a state in which atoms of the host have joined or left their sites to take the further holes, which isn't counted. It would lie under the less positive charges for a Fermi level below 0.13 eV.", "Li_Ga(+1) has another spin within 0.1 eV, so its spin is undecided.", "Li_Ga(+3) has a state in which atoms of the host have joined or left their sites to take the further holes, which isn't counted. It would lie under the less positive charges for a Fermi level below 0.22 eV.", "Li_Ga(+4) has a state in which atoms of the host have joined or left their sites to take the further holes, which isn't counted. It would lie under the less positive charges for a Fermi level below 0.18 eV."]}, "run_times": ["search of many r²SCAN relaxations, four at a time, in the small cell, 12 runs (72 atoms): 588 to 2,717 s each on 16 vCPUs (AMD EPYC).", "r²SCAN relaxation, in the main cell, 43 runs: 49 to 461 s each on 8 vCPUs (AMD EPYC, Intel Xeon).", "HSE06 band edges, in the primitive cell (4 atoms): 11 s on 32 vCPUs (AMD EPYC).", "r²SCAN band edges, in the primitive cell, 2 runs (4 atoms): 6 to 9 s each on 32 vCPUs (AMD EPYC).", "HSE06 relaxation, in the main cell, 24 runs: 6 to 23 s each on one H100.", "r²SCAN relaxation, in the large cell: 58 s on 32 vCPUs (AMD EPYC).", "r²SCAN relaxation, in the large cell, 4 runs: 5 to 11 s each on one H100."]}